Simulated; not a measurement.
{"conductor": "RuAl (CsCl type)", "grain_boundary": "asymmetric 52.2° boundary (3 -4 0)/(2 -11 10) (Σ75)", "guest": "O", "series": ["O at the asymmetric 52.2° boundary (3 -4 0)/(2 -11 10) (Σ75) of RuAl (CsCl type)", "3.0 guests per nm² at the asymmetric 52.2° boundary (3 -4 0)/(2 -11 10) (Σ75) of RuAl (CsCl type)"], "method_of_the_energies": "Plane-wave PAW DFT in our DFT code, at 0 K, without vibrations or spin–orbit coupling. The periodic cell has 318 atoms, and two boundaries about 16 Å apart, which an inversion makes alike. r²SCAN relaxed its atoms (to 0.015 eV/Å, on a coarser mesh, and without the program's test for saddles) and its third vector. The energies are single points on a mesh of 16 k-points in the whole zone, in a single layer along the normal, with a Gaussian smearing of 0.15 eV extrapolated to none, and with the search for lower electronic states on. Those in PBEsol and RPBE are on r²SCAN's structures, scaled evenly to each method's own bulk volume. The plane waves fade out smoothly around 540 eV in r²SCAN, 510 eV in PBEsol and 510 eV in RPBE. The segregation energy is the mean cost of moving a guest to the boundary from the perfect crystal, so a negative one favours the boundary. In the perfect crystal the guest is taken as an added atom, and has the lowest of 1 form that r²SCAN relaxed, in holes that a learned potential proposed. That cell is fixed, and has 144 sites and 70 k-points. Any of the host's formula units that are gained or lost count at the bulk's energy. The clean boundary has the same cutoffs and k-points.", "method_of_the_resistance": "Landauer transmission at zero bias between two semi-infinite perfect crystals, from plane-wave PAW DFT in our DFT code, in r²SCAN, PBEsol and LAK (the meta-GGA of Lebeda, Aschebrock and Kümmel), all on one structure. The junction's potential comes from a slab of 462 atoms, with about 15 Å or more of each crystal, k-points that span 38 Å or more, a Gaussian smearing of 0.1 eV and no search for lower electronic states. Each crystal's potential comes from a bulk run of its own. The plane waves fade out smoothly around 540 eV in r²SCAN, 510 eV in PBEsol and 570 eV in LAK. The conductance per area, G, is averaged over the electrons' energies at 300 K, with the atoms at rest, and is summed over 50 inequivalent k-points in r²SCAN, on a fixed mesh of 12×8. With G₁ and G₂ the perfect crystals' ballistic conductances, the specific resistance is 1/G − (1/G₁ + 1/G₂)/2, a formula that takes the arriving electrons' directions to be randomised. 1 fΩ m² is 10⁻¹⁵ Ω m². The junction is one boundary of the periodic cell, cut midway to the next on each side, and not relaxed again. The program's second, refined self-consistent run was left out.", "structure_found_by": "The clean boundary is the lowest that r²SCAN relaxed after a search on learned potentials. Each of its repeats was given 4 guests. 4 independent searches, and one more from their best, made 7,674 trials on the learned NEP89 and PET-MAD-XS, many with annealing, that varied the guests' places and the host's atoms. The learned PET-MAD ranked the best, and another learned potential annealed the lowest again. r²SCAN relaxed 19 candidates, and this is the lowest that ended soundly, as the relaxation's mesh ranked them. No larger repeat was tried, and the search kept the boundary to a layer about 10 Å thick. The host could rebuild, so the added resistance includes any change of the host's own form, and the segregation energy any gain that the clean boundary's search had missed.", "tests": "For three lone O and C atoms at such boundaries in Ru and Cu, finer meshes at the boundary changed the segregation energy by at most 0.025 eV (2.5%). A finer sum over k-points, with 15 Å of each crystal in place of 11, changed the added resistance by at most 3% of itself. Thicker grains weren't tested with a guest. Without one, grains about 1.7 times as thick changed the resistance by 7% in MoSi2, by 4% in Cu and by under 2% in seven other conductors. On 15 ordered grain boundaries in 11 conductors, 25 Å of each crystal in the slab changed the resistance by at most 0.5%. As a second code, SIESTA with TBtrans repeated 21 of our smaller general boundaries and faults in PBEsol, on the same structures and by the same formula. Of those, 9 had guests, and all were drawn at random. Our DFT code's whole resistance differed from SIESTA's by a median 0.9%, and by at most 19%.", "lab_check": "We found no usable measurement of what a known amount of an impurity adds to a boundary's resistance. On elemental metals' clean boundaries this method missed its lab check, as in earlier studies, since real polycrystals resisted up to several times as much. These energies haven't been compared with measurements.", "geometry": {"chosen": "At random, from the boundaries with unlike planes on the two sides that fit a small periodic cell, are turned by over 15° and lie over 10° from a symmetric one, leaving out those near Σ3 to Σ11. It stands for a general boundary, but isn't a draw from a real film's.", "lower grain": {"plane": "(3 -4 0)", "along_x": "[0 0 -1]"}, "upper grain": {"plane": "(2 -11 10)", "along_x": "[-1 -2 -2]"}, "disorientation_deg": 52.2, "that_smallest_equivalent_rotation's_axis_from_the_boundary's_normal_deg": 90, "sigma": 75, "largest_strain_of_either_grain_in_the_plane_percent": 0.0, "r²SCAN_lattice_constants_A": [2.983, 2.983, 2.983]}, "guests_per_nm2": 3.0, "segregation_energy_eV": {"r²SCAN": -1.57, "PBEsol": -1.64, "RPBE": -1.64}, "resistance": {"r²SCAN": {"specific_resistance_fOhm_m2": 1.58, "conductance_per_fOhm_m2": 0.431, "perfect_crystal's_ballistic_conductance_per_fOhm_m2": {"lower grain": 1.36, "upper grain": 1.36}, "percent_of_channels_reflected": {"lower grain": 68.3, "upper grain": 68.4}, "percent_that_must_reflect_for_want_of_a_channel_at_the_same_wavevector_of_this_cell": {"lower grain": 4.0, "upper grain": 4.0}, "change_in_the_resistance_on_every_other_k_point_percent": 0.3}, "PBEsol": {"specific_resistance_fOhm_m2": 1.49, "conductance_per_fOhm_m2": 0.4495, "perfect_crystal's_ballistic_conductance_per_fOhm_m2": {"lower grain": 1.36, "upper grain": 1.37}, "percent_of_channels_reflected": {"lower grain": 67.0, "upper grain": 67.1}, "percent_that_must_reflect_for_want_of_a_channel_at_the_same_wavevector_of_this_cell": {"lower grain": 4.0, "upper grain": 4.0}, "change_in_the_resistance_on_every_other_k_point_percent": 0.2}, "LAK": {"specific_resistance_fOhm_m2": 1.7, "conductance_per_fOhm_m2": 0.4107, "perfect_crystal's_ballistic_conductance_per_fOhm_m2": {"lower grain": 1.35, "upper grain": 1.36}, "percent_of_channels_reflected": {"lower grain": 69.6, "upper grain": 69.8}, "percent_that_must_reflect_for_want_of_a_channel_at_the_same_wavevector_of_this_cell": {"lower grain": 4.0, "upper grain": 4.0}, "change_in_the_resistance_on_every_other_k_point_percent": 0.8}}, "its_range_across_methods_as_percent_of_their_mean": 13.0, "resistivity_that_one_such_boundary_across_a_line_every_10_nm_would_add_uOhm_cm": {"r²SCAN": 15.8, "PBEsol": 14.9, "LAK": 17.0}, "the_clean_boundary": {"r²SCAN_energy_J_m2": 1.7, "specific_resistance_fOhm_m2": {"r²SCAN": 1.34, "PBEsol": 1.28, "LAK": 1.41}}, "added_resistance": {"fOhm_m2": {"r²SCAN": 0.244, "PBEsol": 0.212, "LAK": 0.285}, "as_percent_of_the_clean": {"r²SCAN": 18.2, "PBEsol": 16.6, "LAK": 20.1}, "agreement": "Every method has the resistance rise.", "fOhm_m2_on_every_other_k_point": {"r²SCAN": 0.258, "PBEsol": 0.222, "LAK": 0.297}}, "the_boundary": {"about": "In r²SCAN, against the perfect crystal with as many atoms. An atom is disturbed if its dozen or so nearest neighbours lie, as a root mean square, over 0.26 Å from their places on either side, where one of the wrong element counts as missing. Those counts, the distances and the holes are of the host's atoms alone. A guest's neighbours reach to 1.25 times its shortest bond to another element, allowing for the atoms' sizes.", "guests": [{"height_over_the_boundary's_plane_A": -0.4, "neighbours_A": [["Al", 1.82], ["Al", 1.82], ["Al", 1.95], ["Ru", 2.14]], "Voronoi_volume_A3": 10.4, "Bader_charge_e": -1.67}, {"height_over_the_boundary's_plane_A": 1.0, "neighbours_A": [["Al", 1.78], ["Al", 1.85], ["Ru", 2.13], ["Ru", 2.14]], "Voronoi_volume_A3": 11.8, "Bader_charge_e": -1.49}, {"height_over_the_boundary's_plane_A": 0.0, "neighbours_A": [["Al", 1.85], ["Al", 1.86], ["Ru", 2.14], ["Al", 2.15], ["Ru", 2.19]], "Voronoi_volume_A3": 9.9, "Bader_charge_e": -1.59}, {"height_over_the_boundary's_plane_A": -0.1, "neighbours_A": [["Al", 1.87], ["Al", 1.89], ["Al", 2.0], ["Ru", 2.28], ["Ru", 2.5]], "Voronoi_volume_A3": 10.9, "Bader_charge_e": -1.65}], "the_guest_in_the_bulk": {"sort": "an added atom", "neighbours_A": [["Al", 1.81], ["Al", 1.81], ["Ru", 2.16], ["Ru", 2.16], ["Ru", 2.16], ["Ru", 2.16]], "Voronoi_volume_A3": 8.4, "Bader_charge_e": -1.46}, "with_the_guests": {"repeat's_area_A2": 133.5, "excess_volume_A3_per_A2": 0.47, "disturbed_atoms_per_nm2": 36.7, "thickness_of_their_layer_A": 6.2, "change_in_pairs_within_2.78_A_per_nm2": {"Al–Al": 6.0, "Al–Ru": -33.0, "Ru–Ru": 9.0}, "shortest_distances_A": {"Al–Al": {"here": 2.58, "in_the_bulk": 2.98}, "Al–Ru": {"here": 2.39, "in_the_bulk": 2.58}, "Ru–Ru": {"here": 2.38, "in_the_bulk": 2.98}}, "roomiest_hole's_distance_to_its_atoms_A": {"here": 2.24, "in_the_bulk": 1.67}}, "clean": {"repeat's_area_A2": 133.5, "excess_volume_A3_per_A2": 0.36, "disturbed_atoms_per_nm2": 35.2, "thickness_of_their_layer_A": 5.2, "change_in_pairs_within_2.78_A_per_nm2": {"Al–Al": 6.7, "Al–Ru": -33.0, "Ru–Ru": 10.5}, "shortest_distances_A": {"Al–Al": {"here": 2.46, "in_the_bulk": 2.98}, "Al–Ru": {"here": 2.38, "in_the_bulk": 2.58}, "Ru–Ru": {"here": 2.37, "in_the_bulk": 2.98}}, "roomiest_hole's_distance_to_its_atoms_A": {"here": 2.21, "in_the_bulk": 1.67}}}, "structure": {"repeat_in_the_plane_A": [[8.9491, 0.0, 0.0], [-2.983, 14.9152, 0.0]], "lower_crystal": {"fills_the_heights_below_A": -0.149, "vectors_A": [[-2.983, 0.0, 0.0], [0.0, -14.9152, 0.0], [0.0, -4.1763, 0.5966]], "atoms_A": [["Ru", 1.492, 7.458, 0.0], ["Al", 0.0, 9.546, -0.298]]}, "atoms_between_A": [["Ru", 4.474, 7.454, -0.002], ["Ru", -1.492, 7.458, 0.0], ["Ru", 1.493, 7.461, 0.002], ["Al", 0.005, 5.362, 0.243], ["Al", 2.977, 5.365, 0.243], ["Al", 5.964, 5.36, 0.245], ["Ru", 7.458, 3.282, 0.627], ["Ru", 1.495, 3.282, 0.628], ["Ru", 4.46, 3.286, 0.635], ["Al", -0.006, 1.197, 0.924], ["Al", 5.965, 1.204, 0.933], ["Al", 2.975, 1.198, 0.935], ["Ru", 1.491, 14.022, 1.166], ["Ru", -1.494, 14.017, 1.173], ["Ru", 4.467, 14.021, 1.176], ["Al", 0.007, 11.928, 1.427], ["Al", 5.952, 11.932, 1.456], ["Al", 2.992, 11.932, 1.466], ["Ru", -1.489, 9.849, 1.832], ["Ru", 1.502, 9.847, 1.835], ["Ru", 4.481, 9.847, 1.841], ["Al", 0.012, 7.757, 2.085], ["Al", 5.963, 7.754, 2.085], ["Al", 3.001, 7.755, 2.088], ["Ru", 7.463, 5.644, 2.318], ["Ru", 1.497, 5.647, 2.325], ["Ru", 4.479, 5.642, 2.327], ["Al", -0.006, 3.567, 2.736], ["Al", 5.96, 3.567, 2.745], ["Al", 2.97, 3.569, 2.764], ["Ru", 1.467, 1.493, 3.032], ["Ru", 4.464, 1.506, 3.039], ["Ru", 7.443, 1.487, 3.047], ["Al", 0.0, 14.327, 3.254], ["Al", 5.948, 14.308, 3.255], ["Al", 2.956, 14.319, 3.261], ["Ru", -1.478, 12.212, 3.512], ["Ru", 1.464, 12.217, 3.517], ["Ru", 4.476, 12.218, 3.564], ["Al", 0.024, 10.15, 3.951], ["Al", 3.002, 10.156, 3.962], ["Al", 5.969, 10.157, 3.964], ["Ru", -1.478, 8.087, 4.156], ["Ru", 1.528, 8.08, 4.171], ["Ru", 4.497, 8.076, 4.202], ["Al", 6.002, 5.954, 4.319], ["Al", 0.006, 5.958, 4.321], ["Al", 2.997, 5.941, 4.324], ["Ru", 7.448, 3.878, 4.853], ["Ru", 1.448, 3.886, 4.884], ["Ru", 4.472, 3.918, 4.897], ["Al", 2.946, 1.834, 5.135], ["Al", 5.943, 1.82, 5.177], ["Al", -0.055, 1.806, 5.187], ["Ru", -1.516, 14.644, 5.323], ["Ru", 1.447, 14.66, 5.365], ["Ru", 4.439, 14.59, 5.368], ["Al", 2.872, 12.553, 5.478], ["Al", 6.085, 12.527, 5.537], ["Al", -0.04, 12.53, 5.563], ["Ru", -1.451, 10.448, 6.076], ["Ru", 1.527, 10.485, 6.115], ["Ru", 4.505, 10.496, 6.161], ["Al", 0.068, 8.4, 6.22], ["Al", 6.03, 8.411, 6.315], ["Al", 3.029, 8.415, 6.332], ["Ru", 1.539, 6.283, 6.334], ["Ru", 4.535, 6.291, 6.355], ["Ru", 7.506, 6.255, 6.364], ["Al", 2.916, 4.08, 6.94], ["Al", 5.977, 4.143, 6.997], ["Al", -0.051, 4.111, 7.024], ["Al", 5.901, 14.87, 7.319], ["Al", 2.88, 0.043, 7.352], ["Ru", 4.376, 2.077, 7.356], ["Al", 5.933, 0.018, 7.387], ["Ru", 1.369, 2.023, 7.395], ["Ru", 4.426, 12.665, 7.47], ["Ru", 7.383, 2.063, 7.48], ["Ru", 1.472, 12.876, 7.623], ["Ru", -1.5, 12.856, 7.768], ["Al", 0.064, 10.755, 8.188], ["Al", 0.066, 6.512, 8.283], ["Al", 6.104, 10.593, 8.29], ["Al", 2.993, 10.619, 8.337], ["Al", 6.129, 6.542, 8.34], ["Al", 3.102, 6.521, 8.346], ["Ru", -1.295, 8.556, 8.436], ["Ru", 1.548, 8.493, 8.49], ["Ru", 4.594, 8.524, 8.578], ["O", 2.748, 4.757, 8.623], ["O", 5.897, 4.766, 8.894], ["O", 0.23, 4.832, 9.029], ["Ru", 3.09, 13.376, 9.518], ["Ru", 5.612, 12.859, 9.547], ["Ru", 1.014, 0.038, 9.592], ["Ru", 5.016, 1.139, 9.618], ["Al", 0.424, 13.97, 9.673], ["Al", 7.495, 0.652, 9.723], ["Al", 2.594, 2.092, 9.731], ["Ru", -0.004, 2.783, 9.767], ["Al", 6.445, 3.24, 9.869], ["O", 0.384, 11.03, 9.987], ["Ru", 4.107, 4.18, 10.178], ["Al", 1.649, 4.887, 10.223], ["Ru", 7.72, 5.557, 10.412], ["Ru", 2.859, 7.137, 10.683], ["Al", 0.328, 7.728, 10.71], ["Ru", 6.736, 8.417, 10.714], ["Al", 5.237, 6.406, 10.802], ["Ru", 1.919, 9.82, 10.864], ["Al", 4.347, 9.105, 11.046], ["Ru", 5.878, 11.124, 11.16], ["Al", -0.72, 10.373, 11.215], ["Al", 3.471, 11.833, 11.429], ["Ru", 1.036, 12.439, 11.44], ["Al", -1.474, 13.238, 11.57], ["Ru", 4.978, 13.97, 11.69], ["Ru", 2.986, 0.408, 11.724], ["Al", 2.466, 14.595, 11.764], ["Al", 0.497, 1.186, 11.87], ["Ru", 6.949, 1.795, 11.934], ["Al", 4.47, 2.46, 11.992], ["Ru", 1.995, 3.208, 12.04], ["Al", -0.499, 3.87, 12.257], ["Ru", 5.946, 4.557, 12.342], ["Al", 3.413, 5.281, 12.474], ["Ru", 0.891, 5.992, 12.479], ["Al", 7.359, 6.707, 12.701], ["Al", 2.353, 8.125, 12.937], ["Ru", 4.856, 7.417, 12.939], ["Ru", -0.11, 8.772, 12.982], ["Al", 6.379, 9.454, 13.191], ["Ru", 3.905, 10.166, 13.242], ["Al", 1.418, 10.829, 13.35], ["Ru", -1.072, 11.556, 13.398], ["Al", 5.415, 12.234, 13.557], ["Ru", 2.947, 12.953, 13.636], ["Al", 0.461, 13.641, 13.668], ["Ru", -2.044, 14.353, 13.781], ["Al", 7.398, 0.158, 13.944], ["Ru", 4.924, 0.834, 13.967], ["Al", 2.447, 1.52, 14.012], ["Ru", -0.026, 2.224, 14.15], ["Al", 6.434, 2.89, 14.258], ["Ru", 3.943, 3.594, 14.314], ["Al", 1.453, 4.306, 14.384], ["Ru", 7.911, 4.996, 14.571], ["Al", 5.424, 5.661, 14.68], ["Ru", 2.913, 6.386, 14.767], ["Al", 0.429, 7.078, 14.842], ["Ru", 6.887, 7.77, 15.032], ["Al", 4.38, 8.506, 15.184], ["Ru", 1.89, 9.168, 15.217], ["Al", -0.58, 9.871, 15.302], ["Ru", 5.892, 10.56, 15.456], ["Al", 3.406, 11.253, 15.53], ["Ru", 0.918, 11.954, 15.58], ["Al", -1.559, 12.648, 15.689], ["Ru", 4.914, 13.346, 15.82], ["Al", 2.425, 14.043, 15.881]], "upper_crystal": {"fills_the_heights_above_A": 15.93, "vectors_A": [[-8.9491, 0.0, 0.0], [2.983, -14.9152, 0.0], [3.9774, 1.3921, 0.1989]], "atoms_A": [["Ru", 7.894, -1.568, 15.781], ["Al", 5.408, -0.872, 15.881]]}}, "run_times": ["search for the boundary's low forms, on the learned potentials NEP89, PET-MAD-XS and PET-MAD, 5 runs: 7,602 to 7,670 s each on 32 vCPUs (AMD EPYC).", "anneals by molecular dynamics, and relaxations with a learned potential, and not DFT, 2 runs (318 to 322 atoms): 595 to 685 s each on one shared H100.", "r²SCAN relaxation of a form of the boundary, in our DFT code, 19 runs (318 to 322 atoms): 18 to 30 s each on one H100.", "r²SCAN single points of the grains' perfect crystals, in our DFT code, 2 runs (2 atoms): 7 to 11 s each on one H200.", "r²SCAN relaxation of the clean boundary, in our DFT code (310 atoms): 16 s on one H200.", "relaxations of the guest in the perfect crystal's holes, on the learned potential PET-MAD (145 atoms): 108 s on 32 vCPUs (AMD EPYC).", "r²SCAN relaxation of the guest in the perfect crystal, in our DFT code (145 atoms): 10 s on one H200.", "r²SCAN single point of the perfect supercell, in our DFT code, 2 runs (144 atoms): 10 to 57 s each on one H200.", "r²SCAN single point of the guest in the perfect crystal, in our DFT code (145 atoms): 59 s on one H200.", "PBEsol relaxation of the bulk, in our DFT code (2 atoms): 6 s on 16 vCPUs (AMD EPYC).", "PBEsol single point of the guest in the perfect crystal, in our DFT code (145 atoms): 39 s on one H200.", "PBEsol single point of the perfect supercell, in our DFT code (144 atoms): 30 s on one H200.", "RPBE relaxation of the bulk, in our DFT code (2 atoms): 6 s on 16 vCPUs (AMD EPYC).", "RPBE single point of the guest in the perfect crystal, in our DFT code (145 atoms): 38 s on one H200.", "RPBE single point of the perfect supercell, in our DFT code (144 atoms): 30 s on one H200.", "r²SCAN single point of the bicrystal with its guests, in our DFT code (318 atoms): 189 s on one H100.", "PBEsol single point of the bicrystal with its guests, in our DFT code (318 atoms): 76 s on one H100.", "PBEsol single points of the grains' perfect crystals, in our DFT code (2 atoms): 10 s on one H200.", "RPBE single point of the bicrystal with its guests, in our DFT code (318 atoms): 74 s on one H100.", "RPBE single points of the grains' perfect crystals, in our DFT code (2 atoms): 10 s on one H200.", "r²SCAN single point of the bicrystal, in our DFT code (310 atoms): 264 s on one H100.", "PBEsol single point of the bicrystal, in our DFT code (310 atoms): 63 s on one H200.", "RPBE single point of the bicrystal, in our DFT code (310 atoms): 69 s on one H200.", "r²SCAN transmission in our DFT code (462 atoms): 832 s on one H100.", "PBEsol transmission in our DFT code (462 atoms): 720 s on one H100.", "LAK transmission in our DFT code (462 atoms): 920 s on one H100.", "r²SCAN transmission in our DFT code (458 atoms): 410 s on one H200.", "PBEsol transmission in our DFT code (458 atoms): 364 s on one H200.", "LAK transmission in our DFT code (458 atoms): 441 s on one H200.", "r²SCAN relaxation of the boundary with its guests taken out again, in our DFT code (310 atoms): 31 s on one H100."]}